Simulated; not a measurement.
{"formula": "Ca6Sb2PS", "space_group": "P2_1/c", "property": "Mössbauer parameters", "of": {"nucleus": "121Sb"}, "method": {"name": "r²SCAN+rVV10", "program": "dft", "known_error": "In our tests its isomer shifts missed 16 measured ones by 0.5 mm/s on average, and its quadrupole couplings missed 83 measured ones of various elements, three of them Sb's, by 10% in the median."}, "notes": ["The parameters are for atoms at rest. Velocities are for the γ ray of 37.13 keV. The coupling is eQVzz, for the ground level's tabulated quadrupole moment Q of −543 mb (Stone, IAEA, INDC(NDS)-0833, 2021).", "The hyperfine field rests on the calculated magnetic order, leaves out its orbital and dipolar parts, and isn't given as a value. At Sb in Pd₂MnSb it was 15% too large (Phys. Rev. C 13, OSTI 7362589).", "The isomer shift is against InSb, from the density at the nucleus by a straight line that is fitted to the measured shifts of 16 sites. In our tests that line put InSb itself at +0.47 mm/s, and not at zero. How well it ranks similar crystals hasn't been tested.", "Spin–orbit coupling is left out, which can move the gradients at and beside Sb. In our tests it moved some heavy elements' by next to nothing, and Bi's in Bi₂Se₃ by over half.", "The gradients are those of the magnetic state, whose order, uneven filling of the orbitals or slight distortion can give a site a gradient or an asymmetry that the structure's symmetry forbids."], "caution": "The crystal's structure or ground state is in some doubt; see the notes after the results.", "values": {"sites": {"Sb": {"isomer_shift_mm_per_s": 1.37, "quadrupole_coupling_mm_per_s": 2.73, "Vzz_1e21_V_per_m2": -6.22, "asymmetry": 0.52, "Vzz_axis": "towards a neighbouring Ca", "contact_hyperfine_field_T": null}}}, "structure": {"cell": {"a": 7.128, "b": 8, "c": 12.55, "beta": 124.53}, "sites": [["Ca", "4e", 0.1271, 0.0448, 0.2492], ["Ca", "4e", 0.2375, 0.6943, 0.058], ["Ca", "4e", 0.3786, 0.1875, 0.0596], ["Sb", "4e", 0.285, 0.091, 0.7476], ["P", "2a", 0, 0, 0], ["S", "2d", 0.5, 0, 0.5]], "relaxed_in": "r²SCAN+rVV10", "starting_structure": "a calculated one from the Alexandria database"}, "ground_state": {"method": "r²SCAN+rVV10", "program": "dft", "energy_above_hull_meV_per_atom": 110, "magnetic_order": "ferromagnetic", "kind_of_order_is_decided_in_this_method": false}, "notes_on_the_results": {"notes": ["At Sb the calculation gives a contact hyperfine field of +6.9 T, counted as positive along the crystal's net spin moment.", "By Löwdin's projections, Sb's valence shell holds 1.59 s and 4.28 p electrons, of which the p orbital along the axis of Vzz holds 1.44 electrons, and the two across it 1.42 each on average. These counts move charge from anions to cations, so they compare only between sites with like neighbours, and to about 0.03 electron. In our tests an imbalance of under 0.2 electron followed the gradient poorly. In a few test crystals an s electron was worth about −19 mm/s of shift, and a p electron +1.", "The remaining notes are on the crystal's structure and ground state.", "DFT often gives a metal weak moments that the real one lacks, so this one's may not be real."]}, "run_times": {"this_property": ["r²SCAN+rVV10 single point with electric field gradients, 2 runs (20 atoms, spin-polarised): 2.6 min (160 k-points) and 3.9 min (336 k-points) on 16 vCPUs (Intel Xeon).", "r²SCAN+rVV10 single point (20 atoms, 160 k-points, spin-polarised): 94 s on 16 vCPUs (AMD EPYC).", "Together these used 2.1 vCPU-hours."]}}